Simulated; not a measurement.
{"formula": "Tb3Se4", "space_group": "I-43d", "property": "plasma frequency and Fermi velocity", "method": {"name": "r²SCAN", "program": "Our DFT code and BoltzTraP2 26.3.1", "known_error": "In our tests on 28 metals, its plasma frequencies missed the measured ones by 13% in the median and were mostly too high, most of all in the magnets Fe and FeSn, at 1.7 and 2.6 times the measured."}, "notes": ["BoltzTraP2 interpolated the bands from 35 irreducible k-points. The sums over the Fermi surface are at 300 K, without spin–orbit coupling. The plasma frequency is Drude's, unscreened. All electrons are taken to have one mean free path λ, which isn't calculated. Correlations that make electrons heavier are left out.", "The remaining notes are on the crystal's structure and ground state.", "A real form can lie above another if it is made at high pressure or temperature. DFT can also misrank two forms, as r²SCAN puts rutile above anatase, and hcp Co above bcc.", "Tb is calculated as trivalent, with its 4f electrons held in the core, so their moment and levels are left out. Its PAW file is pslibrary's, regenerated with an added f projector that was set by agreement with VASP."], "values": {"plasma_frequency_eV": 2.56, "rms_fermi_velocity_1e5_m_per_s": 2.99, "resistivity_times_mean_free_path_1e-16_ohm_m2": 23.3}, "structure": {"cell": {"a": 8.692}, "sites": [["Tb", "12a", 0.375, 0, 0.25], ["Se", "16c", 0.0712, 0.0712, 0.0712]], "relaxed_in": "r²SCAN", "starting_structure": "a calculated one from the Materials Project"}, "ground_state": {"method": "r²SCAN", "program": "our DFT code", "energy_above_hull_meV_per_atom": 109, "magnetic_order_without_4f_moments": "none"}, "notes_on_the_results": {"notes": ["On their own k-mesh, these sums have 0.66 states per eV and atom at the Fermi level.", "The remaining notes are on the crystal's structure and ground state.", "The crystal lies 109 meV per atom above another structure of this formula, one built by analogy with a form of Tb₃Se₂S₂, in space group C2/m."]}, "run_times": {"this_property": ["Our DFT code, r²SCAN single point with band energies (14 atoms, 6×6×6 k-mesh, bands at 16 k-points): 26 s on 4 vCPUs (AMD EPYC).", "Our DFT code, r²SCAN single point with band energies, 2 runs (14 atoms, 6×6×6 k-mesh): 13 s (bands at 35 k-points) and 48 s (bands at 320 k-points) on 16 vCPUs (AMD EPYC).", "BoltzTraP2, band interpolation and Boltzmann transport, 2 runs (14 atoms, 5 bands): 3 s (16 irreducible k-points) and 3 s (35 irreducible k-points) on 4 vCPUs (AMD EPYC).", "Together these used 18 vCPU-minutes."]}}